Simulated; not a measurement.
{"fragment": "H2O", "formula": "H2O", "covered_by": "CO*, 8 in the cell, or 7.8 a nm²", "face": "Ir(111)", "about": "Part of a network of reactions for the thermal atomic layer deposition of Ir on itself. The slab was cut from the crystal at rev-vdW-DF2's lattice (a = 3.859 Å), and is 11.1 Å thick, with its lowest 67% of atoms held. In rev-vdW-DF2's tests of this slab with Cl, CO and an adatom, a finer k-mesh than the energies' moved an energy of adsorption by up to 0.02 eV (1.0%), a wider cell (where the site was the same) by 0.05 eV (2.3%), and more held layers by 0.06 eV (2.9%), where the percentages are of those energies' mean size.", "method": "Plane-wave PAW DFT in our DFT code. rev-vdW-DF2 made the structures and vibrations, from starts that learned potentials proposed, and r²SCAN+rVV10, optB88-vdW and RPBE are single points on those structures. optB88-vdW is close kin to rev-vdW-DF2, so their agreement shows little. RPBE has no dispersion, so it binds large fragments too weakly, to the slab and to each other. A star marks what is adsorbed. Energies are electronic, with no zero-point energy unless they say so. PET-MAD ran with D3 dispersion. The slab is Ir96, with its lowest 64 atoms held, in a cell of 1.03 nm² by 27.5 Å, with a dipole correction. Its k-mesh is 2×2 shifted for structures and 3×3 shifted for energies, which are extrapolated from a Gaussian smearing of 0.2 eV. Each energy had a search for lower electronic states. rev-vdW-DF2's also tested for a magnet, and the other methods have spin only where it found one. In a bond or a structure the slab's atoms are marked (s) and the layer's (l), and z is from the slab's highest atom under the layer alone. Atoms count as bonded within 1.22 times the sum of their covalent radii plus 0.1 Å, and hollows of different stacking aren't told apart. Wavenumbers are with the slab held still, so by the reduced mass the stretch of a bond to one of its atoms is too low, by up to about half where that atom is much the lighter. The layer is held still too, so the stretch of a heavy atom's bond to one of its light atoms can be several times too low. The layer's copies are spectators, and whatever the equation names is added to them. Every structure has that same count, which stay whole on the slab but are arranged anew, and its energy is taken against the layer alone, as its own search arranged it, which needn't be the lowest way. What is added can squeeze the spectators into the rest of a small cell, which can cost more than on a wide face at this coverage. Only a metal atom that is added, bare or in a complex, may bond to spectators, and not if one of its ligands is their like. Any other bond to one counts as another species, and so as another step. Whether such a layer would form, or last at a process's temperature, isn't tested here.", "the_layer_alone_in_rev-vdW-DF2": {"copies_by_their_bonds": {"C to 1 Ir": 8}}, "known_errors": ["Against 9 binding energies of H, O and small molecules on Ru, Rh and Ir, derived from measurements, the mean absolute error was 0.33 eV (29% of the mean size) in rev-vdW-DF2, 0.49 (43%) in r²SCAN+rVV10, 0.33 (29%) in optB88-vdW and 0.29 (25%) in RPBE. In rev-vdW-DF2, all of them were too strong. RPBE's error is mostly that of NH₃ and two alkanes, which it binds too weakly or not at all. In rev-vdW-DF2, 7 differences between them of over 0.2 eV (0.61 on average) were 25% off, and 100% had the right sign. So rev-vdW-DF2 missed our pass mark (0.2 eV and 25%, with differences under 50% off and 85% right in sign). Trends between faces are barely tested. No measured case had a halogen, a precursor or a large ligand, or was on Mo or a compound.", "That check is of clean faces. Among spectators only two values were checked, water's binding among O on Ru and CO's barrier to burning among O on Rh (with 0.44 of a layer, against the measured 0.5), and the mean absolute error was 0.18 eV (20% of the mean size) in rev-vdW-DF2, 0.33 (37%) in r²SCAN+rVV10, 0.18 (21%) in optB88-vdW and 0.27 (30%) in RPBE. These are too few for a pass.", "A lower arrangement may exist. A fragment that is no step's reactant has seldom had such a start.", "Of 161 random states and tops on covered faces, a search twice as long from another seed found one lower by over 0.1 eV for 29 (18%), by 1.12 eV at most, and only a higher one for 25. It found one for 1 of the 2 that had none.", "In 14 random cases with no spin in the narrower cells, VASP's r²SCAN+rVV10 gave the saddles' heights over their two ends within 0.008 eV of this program's on average (1.0% of their mean size), and 0.04 eV at worst."], "search": "The learned potential PET-MAD relaxed 72 starts, and then 32 changes to the lowest. Another learned potential relaxed the lowest again. DFT relaxed 5 of the proposed structures.", "reaction": "H2O(g) → H2O*", "its_energy_eV": {"covered": {"rev-vdW-DF2": -0.29, "r²SCAN+rVV10": -0.52, "optB88-vdW": -0.33, "RPBE": 0.37, "range": "0.89 eV, 236% of their mean size (0.23 eV without RPBE)", "signs": "differ, but only by RPBE's"}, "clean": {"rev-vdW-DF2": -0.53, "r²SCAN+rVV10": -0.7, "optB88-vdW": -0.52, "RPBE": -0.08}}, "rise_from_the_clean_face_eV": {"rev-vdW-DF2": 0.24, "r²SCAN+rVV10": 0.18, "optB88-vdW": 0.2, "RPBE": 0.45, "range": "0.27 eV, 101% of their mean size (0.06 eV without RPBE)", "signs": "agree"}, "in_rev-vdW-DF2": {"bonded": "no bond to the slab", "bonded_on_the_clean_face": "O to 1 Ir", "bonds_to_the_slab_Å": "none, and the nearest contact is 2.40 Å", "own_bonds_Å": {"O1–H2": 0.98, "O1–H3": 0.98}, "bader_charge_e": 0.09, "bader_charges_e": {"O1": -1.08, "H2": 0.58, "H3": 0.58}, "work_function_eV": {"the_layer_alone": 6.23, "with_it": 5.88}, "wavenumbers_cm-1": "139 147 182 223 436 516 1577 3589 3681", "to_the_nearest_spectators_Å": ["H2–C(l) 2.43", "O1–C(l) 2.90", "O1–C(l) 2.97"], "structure_Å": "O1 0.00 0.00 2.22; H2 -0.46 -0.72 2.70; H3 0.91 0.01 2.57; C(l) -1.57 -2.68 1.79; C(l) 1.68 2.32 1.79; C(l) -1.55 2.49 1.79"}, "notes": ["H2O* is bound differently on the clean face (O to 1 Ir), so the two faces' values are of unlike states."], "run_times": ["a search for a fragment's layers with the learned potential PET-MAD (136 atoms): 3,047 s on 16 vCPUs (AMD EPYC).", "anneals by molecular dynamics, and relaxations with a learned potential, and not DFT (112 atoms): 83 s on one shared H100.", "relaxations with a learned potential, and not DFT, 2 runs (112 to 115 atoms): 2 s each on one shared H100.", "rev-vdW-DF2 relaxation of a slab in our DFT code, 10 runs (112 to 115 atoms): 79 to 316 s each on 16 vCPUs (AMD EPYC, Intel Xeon).", "rev-vdW-DF2 single point on a slab in our DFT code, with a search for lower electronic states, 3 runs (112 to 115 atoms): 47 to 1,586 s each on 16 vCPUs (AMD EPYC, Intel Xeon).", "a search for a fragment's poses with the learned potential PET-MAD (99 atoms): 118 s on 16 vCPUs (AMD EPYC).", "a search for a fragment's poses among spectators with the learned potential PET-MAD (115 atoms): 542 s on 16 vCPUs (Intel Xeon).", "r²SCAN+rVV10 single point on a slab in our DFT code, with a search for lower electronic states, 2 runs (112 to 115 atoms): 358 to 466 s each on 16 vCPUs (AMD EPYC, Intel Xeon).", "optB88-vdW single point on a slab in our DFT code, with a search for lower electronic states, 2 runs (112 to 115 atoms): 72 to 350 s each on 16 vCPUs (AMD EPYC, Intel Xeon).", "RPBE single point on a slab in our DFT code, with a search for lower electronic states, 2 runs (112 to 115 atoms): 49 to 64 s each on 16 vCPUs (AMD EPYC).", "rev-vdW-DF2 force constants of an adsorbate by finite differences in our DFT code (115 atoms): 1,194 s on 16 vCPUs (Intel Xeon)."]}